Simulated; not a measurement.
{"film": "amorphous In–Ga oxide (In:Ga = 1:5)", "defect": "an oxygen vacancy", "method": "Plane-wave PAW DFT in VASP 6.6.1, with the potentials In_d, Ga_d_GW, Zn, O and H, at 450 eV, in a periodic amorphous cell of about 72 metal atoms, made self-consistent at the one k-point (¼, ¼, ¼). Each run begins with a rough one in PBEsol, which in a charged cell gives a BRMIX warning, as it starts from neutral atoms. Every run is a single point at a structure that r²SCAN relaxed in our DFT code, in a cell that a learned potential had quenched. A defect's structure is a minimum from a search about one site. It needn't be the lowest there, nor its charge the stable one. The cell has one defect for about 100 O, and a uniform background cancels any charge. Its O are matched to the perfect film's by the least movement, which also names any vacant site, and a distance from the defect is from the nearest of that site and its H. r²SCAN and LAK are meta-GGAs, and HSE06 is a screened hybrid. A quadrupole coupling, as NMR sees it, is C_Q = eQV_zz/h, where V_zz is the largest principal value in size of the electric field gradient at the nucleus, with the atoms at rest and no spin. η is that tensor's asymmetry, from 0 to 1, and near 1 the sign of C_Q means little. Q is 2.85783 for ²H, −25.58 for ¹⁷O, 772 for ¹¹⁵In, 107 for ⁷¹Ga and 122 for ⁶⁷Zn, in mb (Pyykkö, Mol. Phys. 116, 1328, 2018), the last good to 8%. The cores are frozen, so their polarisation is left out. The atoms described are any H, any hydroxyl's O, the nearest metal to any H on metal and, where electrons are trapped, the nearby metal or pair of metals whose spheres gain most s electrons in r²SCAN. Beside an H, those must also match the metals that hold the electrons in our DFT code. If that leaves no O or no metal, the most changed one is added, which is that within 4 Å whose 1s level the defect moves most, up or down. In, Ga and Zn count as bonded to O within 2.65, 2.35 and 2.5 Å, and to H within 2.45, 2.2 and 2.25, and H to O within 1.3.", "film's_making": "The film is modelled by 8 cubic, periodic and stoichiometric cells of 180 atoms, with no surface and no hydrogen of their own. A learned potential cooled each from a melt, at 10 K/ps from 1,900 to 700 K, at no pressure. r²SCAN relaxed the cells to zero pressure, though a cube keeps a shear stress of about 1 GPa, and aged them: it put a vacancy (neutral, and +2) or a proton at each O, or a hydride beside each metal atom, relaxed, undid that and relaxed again, and kept any form that was over 0.04 eV lower with no O–O or metal–metal bond. A wider search can still find lower ones. A sputtered or ALD film isn't made so, and its structure may differ.", "known_errors": "Against PySCF's r²SCAN with all electrons in 11 small molecules, the gradients at In, Ga and Zn were on average 10 to 12% too small with the usual potentials, and 2 to 4% with semicore ones, which free the next s and p shells. With either they were about 4% too small at O, and 3% too large at H. In four cells of amorphous InGaZnO₄, semicore potentials raised In's by 10%, Ga's by 9% and Zn's by 4%. No value here is corrected for that. In five defects' cells with the usual potentials, a cutoff of 600 eV or four k-points moved an element's in r²SCAN by under 1% on average. No larger cell was tried, and no second code has repeated a film.", "lab_check": "Against seven measured couplings of Zn, Ga and O in crystalline oxides and hydroxides, r²SCAN's median miss was 20%, which misses our bar of 15%, LAK's 20% and HSE06's 18%. r²SCAN's were 20 to 26% too small at three Ga, 43% at the one Zn, and up to 17% too large at three O. With semicore potentials, which we tried afterwards, its median miss was 18%. We found none at In or H, or in a film.", "series": "Quadrupole couplings: oxygen vacancies in amorphous In–Ga oxide (In:Ga = 1:5)", "cell": {"name": "cell 8, site 93", "atoms_with_no_defect": "In12 Ga60 O108", "side_Å": 12.98, "film's_density_g/cm³": 5.5}, "charge": "+2", "metals_about_the_vacant_site_in_the_perfect_film": "InGa2", "atoms_within_4_Å_of_the_defect_or_described_below,_by_their_numbers_in_this_cell,_xyz_in_Å": "the vacant site: 0.00 0.00 0.00; O 174: -1.58 0.83 -1.19; O 148: 2.03 -0.07 -1.18; Ga 64: -2.13 0.84 0.59; O 72: -0.24 -2.29 0.71; O 105: 1.00 0.18 2.29; Ga 16: 1.79 1.67 -0.72; In 2: 1.46 -2.13 -0.43; O 153: -1.95 -0.50 1.77; O 162: -1.24 2.24 1.39; O 90: 1.41 2.41 0.95; In 9: -0.32 -1.52 2.62; Ga 39: -2.02 -0.70 -2.26; Ga 22: 0.27 1.93 2.47; O 137: 0.57 2.61 -1.80; O 127: -0.35 -1.09 -3.02; Ga 40: 2.80 -0.12 1.88; Ga 33: -1.26 2.47 -2.02; O 85: 2.74 -1.83 1.18; Ga 53: -1.24 -3.44 -0.33; O 159: -3.61 -0.77 -1.05; O 80: -2.20 -2.61 -1.81; O 168: 0.29 -3.67 -1.43", "about_this_form": ["The film doesn't go back once this defect is undone, so its changes include a lasting rearrangement."], "nuclei": [{"nucleus": "¹⁷O of atom 80", "is": "the most changed O within 4 Å", "neighbours_(and_how_many_O_each_metal_has)": "Ga at 1.95 Å (4 O), Ga at 1.98 Å (5 O), Ga at 2.01 Å (5 O), Ga at 2.27 Å (5 O)", "from_the_defect_Å": 3.87, "in_the_perfect_film": "Ga at 1.91 Å (5 O), Ga at 1.93 Å (5 O), Ga at 1.94 Å (5 O)", "moved_from_there_Å": 0.68, "in_the_perfect_film_in_r²SCAN": {"C_Q_MHz": 4.26, "η": 0.79}, "C_Q_MHz": {"r²SCAN": 3.62, "LAK": 3.47, "HSE06": 3.72}, "η": {"r²SCAN": 0.43, "LAK": 0.43, "HSE06": 0.44}}, {"nucleus": "⁷¹Ga of atom 16", "is": "the most changed metal within 4 Å", "neighbours": "O at 1.82, 1.86, 1.88 and 1.97 Å; nearest metal Ga at 2.75 Å", "from_the_defect_Å": 2.55, "in_the_perfect_film": "O at 1.84, 1.85, 1.87 and 1.91 Å; nearest metal In at 3.04 Å", "moved_from_there_Å": 0.76, "in_the_perfect_film_in_r²SCAN": {"C_Q_MHz": 17.3, "η": 0.57}, "C_Q_MHz": {"r²SCAN": 26.4, "LAK": 26.4, "HSE06": 27.3}, "η": {"r²SCAN": 0.92, "LAK": 0.93, "HSE06": 0.94}}], "other_atoms_within_4_Å": {"columns": "the atom (and its neighbours), its distance from the defect in Å, C_Q in MHz in the perfect film in r²SCAN, the same here in r²SCAN, LAK and HSE06, and η here in r²SCAN", "rows": ["O 174 (Ga3) 2.15 5.27 5.66 5.29 5.88 0.33", "O 148 (InGa2) 2.34 -5.11 6.64 6.29 6.84 0.52", "Ga 64 (4 O, was 5 O) 2.36 12.4 -12.0 -12.1 -12.4 0.16", "O 72 (In2Ga, was InGa2) 2.41 5.40 4.95 4.60 5.17 0.12", "O 105 (InGa2) 2.51 6.16 5.46 5.09 5.71 0.45", "In 2 (5 O) 2.62 202 421 414 439 0.45", "O 153 (InGa2) 2.68 4.57 5.53 5.13 5.77 0.45", "O 162 (Ga3) 2.91 6.07 6.17 5.77 6.39 0.15", "O 90 (Ga3) 2.95 5.62 6.09 5.74 6.28 0.33", "In 9 (5 O, was 4 O) 3.05 230 -308 -305 -322 0.87", "Ga 39 (5 O) 3.11 16.3 -12.8 -12.8 -13.2 0.84", "Ga 22 (5 O) 3.14 -8.0 -8.7 -8.8 -9.0 0.58", "O 137 (Ga3) 3.22 5.69 5.49 5.14 5.70 0.22", "O 127 (InGa2) 3.23 -3.00 3.78 3.51 4.02 0.34", "Ga 40 (4 O) 3.38 -19.3 -13.9 -13.9 -14.5 0.37", "Ga 33 (4 O, was 5 O) 3.43 -14.4 -9.2 -9.2 -9.7 0.20", "O 85 (InGa2) 3.50 5.42 5.68 5.24 5.95 0.52", "Ga 53 (4 O) 3.68 -26.7 -27.9 -28.0 -29.0 0.94", "O 159 (Ga3) 3.84 3.24 4.05 3.81 4.19 0.85", "O 168 (InGa2) 3.95 4.97 1.80 1.65 1.92 0.71"]}, "run_times": ["r²SCAN ground state, with core levels and field gradients, in VASP, 2 runs (179 to 180 atoms): 541 to 735 s each on 16 vCPUs (AMD EPYC, Intel Xeon).", "LAK ground state, with core levels and field gradients, in VASP (179 atoms): 872 s on 16 vCPUs (AMD EPYC).", "HSE06 ground state, with core levels and field gradients, in VASP (179 atoms): 2,860 s on 16 vCPUs (AMD EPYC)."]}